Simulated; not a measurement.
{"series": "On surfaces of AlF₃, SnCl₄ hands one Cl to a metal atom, and leaves with one of the surface's halogen atoms", "what_changes": "the face or the site", "about": "These values are gathered from the members' own records, and the series may have further members that aren't given here. A pair of members is compared in the methods that have both. The methods disagree on it if two put it in opposite orders, each by more than any stated margin, and it's otherwise too close to tell if one is within that margin. Signs are counted likewise. A percentage is null where the mean size is within the margin. Agreement between methods doesn't show that they're right.", "quantities": [{"quantity": "the largest rise on the whole way from the reactants to the products, any desorption included, in eV", "methods_and_checks": ["A model of a step in thermal atomic layer etching. Materials and reagents are varied systematically, so this pair needn't be a known or workable etch. A star marks what is bound to the surface. Each gas is the one written molecule, though some would condense or form dimers, as those of Al and Ga do strongly. Plane-wave PAW DFT on slabs in the DFT code, with no zero-point terms. A learned potential proposed the structures, r²SCAN+rVV10 converged them, and any other method is a single point on those. This sort missed our check against the temperatures at which chlorosilanes begin to exchange Cl for F on fluoride powders, which tests only an order. Over 14 cases, the path's highest point over the free reagent in r²SCAN+rVV10 put 16 of 22 like pairs (73%) in the measured order, where the mark was 75% and chance gives 50%. No other reagent or sort of surface was tested. Si(CH₃)₄, which doesn't react, lay above SiCl₄ on 5 of the 5 fluorides that have both values, where the mark was 5 of 6. No single step's measured barrier was found. RPBE has no dispersion term, so can put a state that dispersion binds, as it does a large adsorbed molecule, far too high. The methods' agreement is therefore also counted without it. A search with twice the effort and another seed led DFT to a highest saddle or a product over 0.1 eV lower in 8 of 28 repeated cases (by up to 1.19 eV), and to another sort of outcome in 3. On bare oxides alone, it found a lower one in 4 of 7. "], "members": [{"member": "α-AlF₃(01-12) at its fivefold site", "note": "F* + SnCl₄ → Cl* + SnFCl₃. Sn goes to a terminal F that isn't bonded to that Al atom. Once the gas had left, the ligand moved to another atom. The path was followed only to where the leaving halogen is still bonded to the surface, so a saddle may follow, and the rise may be larger. No saddle was found on its path. Its own record lists a doubt.", "r²SCAN+rVV10": 2.17, "HSE06-D3(BJ)": 1.98, "rev-vdW-DF2": 1.78, "RPBE": 0.71, "ωB97M-V": 2.04}, {"member": "α-AlF₃(01-12) at its sixfold site", "note": "F* + SnCl₄ → Cl* + SnFCl₃. Sn goes to a terminal F of the same Al atom. The path starts after a move of one of the surface's F, whose barrier is unknown. In r²SCAN+rVV10 this path's own products lie 0.8 eV above the saddle. No path was converged up to one of its minima, so a higher saddle may lie there. In r²SCAN+rVV10 another proposed path, which wasn't followed, has a saddle 0.3 eV lower. Its own record lists a doubt.", "r²SCAN+rVV10": 2.17, "HSE06-D3(BJ)": 1.97, "rev-vdW-DF2": 1.78, "RPBE": 1.02, "ωB97M-V": 2.04}, {"member": "α-AlF₃(01-12) with one added AlF₃ unit", "note": "F* + SnCl₄ → Cl* + SnFCl₃. Sn goes to a terminal F of the same Al atom. In r²SCAN+rVV10 this path's own products lie 0.2 eV above the saddle. In r²SCAN+rVV10 another proposed path, which wasn't followed, has a saddle 0.4 eV lower. Its own record lists a doubt.", "r²SCAN+rVV10": 2.16, "HSE06-D3(BJ)": 2.01, "rev-vdW-DF2": 1.77, "RPBE": 1.08, "ωB97M-V": 2.05}], "agreement": {"margin": 0.03, "all methods but RPBE": {"on_each_member's_sign": {"agree": 3, "disagree": 0}, "on_each_pair's_order": {"agree": 0, "disagree": 0, "too_close_to_tell": 3}}, "all methods": {"on_each_member's_sign": {"agree": 3, "disagree": 0}, "on_each_pair's_order": {"agree": 0, "disagree": 0, "too_close_to_tell": 3}}, "HSE06-D3(BJ) against r²SCAN+rVV10": {"on_each_member's_sign": {"agree": 3, "disagree": 0}, "on_each_pair's_order": {"agree": 0, "disagree": 0, "too_close_to_tell": 3}, "mean_difference": -0.18, "mean_absolute_difference_as_percent_of_the_mean_size": 8.3, "mean_absolute_difference_in_changes_between_members_as_percent_of_their_mean_size": null}, "rev-vdW-DF2 against r²SCAN+rVV10": {"on_each_member's_sign": {"agree": 3, "disagree": 0}, "on_each_pair's_order": {"agree": 0, "disagree": 0, "too_close_to_tell": 3}, "mean_difference": -0.39, "mean_absolute_difference_as_percent_of_the_mean_size": 18.0, "mean_absolute_difference_in_changes_between_members_as_percent_of_their_mean_size": null}, "ωB97M-V against r²SCAN+rVV10": {"on_each_member's_sign": {"agree": 3, "disagree": 0}, "on_each_pair's_order": {"agree": 0, "disagree": 0, "too_close_to_tell": 3}, "mean_difference": -0.123, "mean_absolute_difference_as_percent_of_the_mean_size": 5.7, "mean_absolute_difference_in_changes_between_members_as_percent_of_their_mean_size": null}, "RPBE against r²SCAN+rVV10": {"on_each_member's_sign": {"agree": 3, "disagree": 0}, "on_each_pair's_order": {"agree": 0, "disagree": 0, "too_close_to_tell": 3}, "mean_difference": -1.23, "mean_absolute_difference_as_percent_of_the_mean_size": 56.8, "mean_absolute_difference_in_changes_between_members_as_percent_of_their_mean_size": null}}}, {"quantity": "the adsorption energy, in eV", "methods_and_checks": ["A model of a step in thermal atomic layer etching. Materials and reagents are varied systematically, so this pair needn't be a known or workable etch. A star marks what is bound to the surface. Each gas is the one written molecule, though some would condense or form dimers, as those of Al and Ga do strongly. Plane-wave PAW DFT on slabs in the DFT code, with no zero-point terms. A learned potential proposed the structures, r²SCAN+rVV10 converged them, and any other method is a single point on those. This sort missed our check against the temperatures at which chlorosilanes begin to exchange Cl for F on fluoride powders, which tests only an order. Over 14 cases, the path's highest point over the free reagent in r²SCAN+rVV10 put 16 of 22 like pairs (73%) in the measured order, where the mark was 75% and chance gives 50%. No other reagent or sort of surface was tested. Si(CH₃)₄, which doesn't react, lay above SiCl₄ on 5 of the 5 fluorides that have both values, where the mark was 5 of 6. No single step's measured barrier was found. RPBE has no dispersion term, so can put a state that dispersion binds, as it does a large adsorbed molecule, far too high. The methods' agreement is therefore also counted without it. A search with twice the effort and another seed led DFT to a highest saddle or a product over 0.1 eV lower in 8 of 28 repeated cases (by up to 1.19 eV), and to another sort of outcome in 3. On bare oxides alone, it found a lower one in 4 of 7. "], "members": [{"member": "α-AlF₃(01-12) at its fivefold site", "note": "F* + SnCl₄ → Cl* + SnFCl₃. The gas is bound as an adduct, by its Sn to the surface's F. Once the gas had left, the ligand moved to another atom. Its own record lists a doubt.", "r²SCAN+rVV10": -1.5, "HSE06-D3(BJ)": -1.29, "rev-vdW-DF2": -1.1, "RPBE": 0.19, "ωB97M-V": -1.37}, {"member": "α-AlF₃(01-12) at its sixfold site", "note": "F* + SnCl₄ → Cl* + SnFCl₃. The gas is bound as an adduct, by its Sn to the surface's F. Its own record lists a doubt.", "r²SCAN+rVV10": -1.5, "HSE06-D3(BJ)": -1.29, "rev-vdW-DF2": -1.11, "RPBE": 0.19, "ωB97M-V": -1.37}, {"member": "α-AlF₃(01-12) with one added AlF₃ unit", "note": "F* + SnCl₄ → Cl* + SnFCl₃. The gas is bound as an adduct, by its Sn to the surface's F. Its own record lists a doubt.", "r²SCAN+rVV10": -1.53, "HSE06-D3(BJ)": -1.35, "rev-vdW-DF2": -1.12, "RPBE": 0.16, "ωB97M-V": -1.41}], "agreement": {"margin": 0.03, "all methods but RPBE": {"on_each_member's_sign": {"agree": 3, "disagree": 0}, "on_each_pair's_order": {"agree": 0, "disagree": 0, "too_close_to_tell": 3}}, "all methods": {"on_each_member's_sign": {"agree": 0, "disagree": 3}, "on_each_pair's_order": {"agree": 0, "disagree": 0, "too_close_to_tell": 3}}, "HSE06-D3(BJ) against r²SCAN+rVV10": {"on_each_member's_sign": {"agree": 3, "disagree": 0}, "on_each_pair's_order": {"agree": 0, "disagree": 0, "too_close_to_tell": 3}, "mean_difference": 0.2, "mean_absolute_difference_as_percent_of_the_mean_size": 13.2, "mean_absolute_difference_in_changes_between_members_as_percent_of_their_mean_size": null}, "rev-vdW-DF2 against r²SCAN+rVV10": {"on_each_member's_sign": {"agree": 3, "disagree": 0}, "on_each_pair's_order": {"agree": 0, "disagree": 0, "too_close_to_tell": 3}, "mean_difference": 0.4, "mean_absolute_difference_as_percent_of_the_mean_size": 26.5, "mean_absolute_difference_in_changes_between_members_as_percent_of_their_mean_size": null}, "ωB97M-V against r²SCAN+rVV10": {"on_each_member's_sign": {"agree": 3, "disagree": 0}, "on_each_pair's_order": {"agree": 0, "disagree": 0, "too_close_to_tell": 3}, "mean_difference": 0.127, "mean_absolute_difference_as_percent_of_the_mean_size": 8.4, "mean_absolute_difference_in_changes_between_members_as_percent_of_their_mean_size": null}, "RPBE against r²SCAN+rVV10": {"on_each_member's_sign": {"agree": 0, "disagree": 3}, "on_each_pair's_order": {"agree": 0, "disagree": 0, "too_close_to_tell": 3}, "mean_difference": 1.69, "mean_absolute_difference_as_percent_of_the_mean_size": 111.9, "mean_absolute_difference_in_changes_between_members_as_percent_of_their_mean_size": null}}}, {"quantity": "the reaction energy, in eV", "methods_and_checks": ["A model of a step in thermal atomic layer etching. Materials and reagents are varied systematically, so this pair needn't be a known or workable etch. A star marks what is bound to the surface. Each gas is the one written molecule, though some would condense or form dimers, as those of Al and Ga do strongly. Plane-wave PAW DFT on slabs in the DFT code, with no zero-point terms. A learned potential proposed the structures, r²SCAN+rVV10 converged them, and any other method is a single point on those. This sort missed our check against the temperatures at which chlorosilanes begin to exchange Cl for F on fluoride powders, which tests only an order. Over 14 cases, the path's highest point over the free reagent in r²SCAN+rVV10 put 16 of 22 like pairs (73%) in the measured order, where the mark was 75% and chance gives 50%. No other reagent or sort of surface was tested. Si(CH₃)₄, which doesn't react, lay above SiCl₄ on 5 of the 5 fluorides that have both values, where the mark was 5 of 6. No single step's measured barrier was found. RPBE has no dispersion term, so can put a state that dispersion binds, as it does a large adsorbed molecule, far too high. The methods' agreement is therefore also counted without it. A search with twice the effort and another seed led DFT to a highest saddle or a product over 0.1 eV lower in 8 of 28 repeated cases (by up to 1.19 eV), and to another sort of outcome in 3. On bare oxides alone, it found a lower one in 4 of 7. "], "members": [{"member": "α-AlF₃(01-12) at its fivefold site", "note": "F* + SnCl₄ → Cl* + SnFCl₃. Once the gas had left, the ligand moved to another atom. A first search with the ligand held on the reacting atom put it 0.6 eV higher in r²SCAN+rVV10. Its own record lists a doubt.", "r²SCAN+rVV10": 0.68, "HSE06-D3(BJ)": 0.68, "rev-vdW-DF2": 0.68, "RPBE": 0.71, "ωB97M-V": 0.67}, {"member": "α-AlF₃(01-12) at its sixfold site", "note": "F* + SnCl₄ → Cl* + SnFCl₃. Its own record lists a doubt.", "r²SCAN+rVV10": 0.68, "HSE06-D3(BJ)": 0.68, "rev-vdW-DF2": 0.68, "RPBE": 0.72, "ωB97M-V": 0.67}, {"member": "α-AlF₃(01-12) with one added AlF₃ unit", "note": "F* + SnCl₄ → Cl* + SnFCl₃. Its own record lists a doubt.", "r²SCAN+rVV10": 0.64, "HSE06-D3(BJ)": 0.65, "rev-vdW-DF2": 0.65, "RPBE": 0.6, "ωB97M-V": 0.64}], "agreement": {"margin": 0.03, "all methods but RPBE": {"on_each_member's_sign": {"agree": 3, "disagree": 0}, "on_each_pair's_order": {"agree": 0, "disagree": 0, "too_close_to_tell": 3}}, "all methods": {"on_each_member's_sign": {"agree": 3, "disagree": 0}, "on_each_pair's_order": {"agree": 0, "disagree": 0, "too_close_to_tell": 3}}, "HSE06-D3(BJ) against r²SCAN+rVV10": {"on_each_member's_sign": {"agree": 3, "disagree": 0}, "on_each_pair's_order": {"agree": 0, "disagree": 0, "too_close_to_tell": 3}, "mean_difference": 0.00333, "mean_absolute_difference_as_percent_of_the_mean_size": 0.5, "mean_absolute_difference_in_changes_between_members_as_percent_of_their_mean_size": null}, "rev-vdW-DF2 against r²SCAN+rVV10": {"on_each_member's_sign": {"agree": 3, "disagree": 0}, "on_each_pair's_order": {"agree": 0, "disagree": 0, "too_close_to_tell": 3}, "mean_difference": 0.00333, "mean_absolute_difference_as_percent_of_the_mean_size": 0.5, "mean_absolute_difference_in_changes_between_members_as_percent_of_their_mean_size": null}, "ωB97M-V against r²SCAN+rVV10": {"on_each_member's_sign": {"agree": 3, "disagree": 0}, "on_each_pair's_order": {"agree": 0, "disagree": 0, "too_close_to_tell": 3}, "mean_difference": -0.00667, "mean_absolute_difference_as_percent_of_the_mean_size": 1.0, "mean_absolute_difference_in_changes_between_members_as_percent_of_their_mean_size": null}, "RPBE against r²SCAN+rVV10": {"on_each_member's_sign": {"agree": 3, "disagree": 0}, "on_each_pair's_order": {"agree": 2, "disagree": 0, "too_close_to_tell": 1}, "mean_difference": 0.01, "mean_absolute_difference_as_percent_of_the_mean_size": 5.5, "mean_absolute_difference_in_changes_between_members_as_percent_of_their_mean_size": null}}}]}